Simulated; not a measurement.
{"series": "dissociative adsorption, as the crystal changes (reaction: Ga(C₂H₅)₃(g) → Ga(C₂H₅)₂* + C₂H₅*; face: (001)-c(4×4)β; cover of the other sites: none; at the two atoms of one dimer (bare As and bare As))", "what_changes": "the crystal", "about": "These values are gathered from the members' own records, and the series may have further members that aren't given here. A pair of members is compared in the methods that have both. The methods disagree on it if two put it in opposite orders, each by more than any stated margin, and it's otherwise too close to tell if one is within that margin. Signs are counted likewise. A percentage is null where the mean size is within the margin. Agreement between methods doesn't show that they're right.", "quantities": [{"quantity": "the barrier from the lowest earlier minimum on the surface to the saddle, in eV", "methods_and_checks": ["Plane-wave PAW DFT on slabs in the DFT code, with no zero-point terms. A learned potential proposed the structures, r²SCAN+rVV10 converged them, and any other method is a single point on those. This sort of step missed our check against measurements. Against 3 measured activation energies of hydrides' and HCl's sticking on Si(001) and Ge(001), with zero-point terms added and the lowest of our mechanisms for each, r²SCAN+rVV10 was off by 0.33 eV on average (98% of their mean size), and too low in each. On the same structures the error was 0.26 eV (77%) in HSE06-D3(BJ), 0.21 eV (62%) in rev-vdW-DF2, 0.19 eV (57%) in RPBE. An apparent activation energy of sticking is only a rough measure of the saddle's energy from the gas. RPBE has no dispersion term, so can put a state that dispersion binds, as it does a large adsorbed molecule, far too high. The methods' agreement is therefore also counted without it."], "members": [{"member": "AlAs", "note": "Its own record lists a doubt. In its lowest product a fragment is also bonded to a further atom of the surface, and other members may have missed such a form. ", "r²SCAN+rVV10": 1.25, "HSE06-D3(BJ)": 1.29, "rev-vdW-DF2": 1.21, "RPBE": 1.22}, {"member": "GaAs", "r²SCAN+rVV10": 1.32, "HSE06-D3(BJ)": 1.37, "rev-vdW-DF2": 1.36, "RPBE": 1.64}], "agreement": {"margin": 0.03, "all methods but RPBE": {"on_each_member's_sign": {"agree": 2, "disagree": 0}, "on_each_pair's_order": {"agree": 1, "disagree": 0}}, "all methods": {"on_each_member's_sign": {"agree": 2, "disagree": 0}, "on_each_pair's_order": {"agree": 1, "disagree": 0}}, "HSE06-D3(BJ) against r²SCAN+rVV10": {"on_each_member's_sign": {"agree": 2, "disagree": 0}, "on_each_pair's_order": {"agree": 1, "disagree": 0}, "mean_difference": 0.045, "mean_absolute_difference_as_percent_of_the_mean_size": 3.5, "mean_absolute_difference_in_changes_between_members_as_percent_of_their_mean_size": 14.3}, "rev-vdW-DF2 against r²SCAN+rVV10": {"on_each_member's_sign": {"agree": 2, "disagree": 0}, "on_each_pair's_order": {"agree": 1, "disagree": 0}, "mean_difference": 0.0, "mean_absolute_difference_as_percent_of_the_mean_size": 3.1, "mean_absolute_difference_in_changes_between_members_as_percent_of_their_mean_size": 114.3}, "RPBE against r²SCAN+rVV10": {"on_each_member's_sign": {"agree": 2, "disagree": 0}, "on_each_pair's_order": {"agree": 1, "disagree": 0}, "mean_difference": 0.145, "mean_absolute_difference_as_percent_of_the_mean_size": 13.6, "mean_absolute_difference_in_changes_between_members_as_percent_of_their_mean_size": 500.0}}}, {"quantity": "the largest rise on the whole way from the reactants to the products, any desorption included, in eV", "methods_and_checks": ["Plane-wave PAW DFT on slabs in the DFT code, with no zero-point terms. A learned potential proposed the structures, r²SCAN+rVV10 converged them, and any other method is a single point on those. This sort of step missed our check against measurements. Against 3 measured activation energies of hydrides' and HCl's sticking on Si(001) and Ge(001), with zero-point terms added and the lowest of our mechanisms for each, r²SCAN+rVV10 was off by 0.33 eV on average (98% of their mean size), and too low in each. On the same structures the error was 0.26 eV (77%) in HSE06-D3(BJ), 0.21 eV (62%) in rev-vdW-DF2, 0.19 eV (57%) in RPBE. An apparent activation energy of sticking is only a rough measure of the saddle's energy from the gas. RPBE has no dispersion term, so can put a state that dispersion binds, as it does a large adsorbed molecule, far too high. The methods' agreement is therefore also counted without it."], "members": [{"member": "AlAs", "note": "Its own record lists a doubt. In its lowest product a fragment is also bonded to a further atom of the surface, and other members may have missed such a form. ", "r²SCAN+rVV10": 1.25, "HSE06-D3(BJ)": 1.29, "rev-vdW-DF2": 1.21, "RPBE": 1.6}, {"member": "GaAs", "r²SCAN+rVV10": 1.32, "HSE06-D3(BJ)": 1.37, "rev-vdW-DF2": 1.36, "RPBE": 2.04}], "agreement": {"margin": 0.03, "all methods but RPBE": {"on_each_member's_sign": {"agree": 2, "disagree": 0}, "on_each_pair's_order": {"agree": 1, "disagree": 0}}, "all methods": {"on_each_member's_sign": {"agree": 2, "disagree": 0}, "on_each_pair's_order": {"agree": 1, "disagree": 0}}, "HSE06-D3(BJ) against r²SCAN+rVV10": {"on_each_member's_sign": {"agree": 2, "disagree": 0}, "on_each_pair's_order": {"agree": 1, "disagree": 0}, "mean_difference": 0.045, "mean_absolute_difference_as_percent_of_the_mean_size": 3.5, "mean_absolute_difference_in_changes_between_members_as_percent_of_their_mean_size": 14.3}, "rev-vdW-DF2 against r²SCAN+rVV10": {"on_each_member's_sign": {"agree": 2, "disagree": 0}, "on_each_pair's_order": {"agree": 1, "disagree": 0}, "mean_difference": 0.0, "mean_absolute_difference_as_percent_of_the_mean_size": 3.1, "mean_absolute_difference_in_changes_between_members_as_percent_of_their_mean_size": 114.3}, "RPBE against r²SCAN+rVV10": {"on_each_member's_sign": {"agree": 2, "disagree": 0}, "on_each_pair's_order": {"agree": 1, "disagree": 0}, "mean_difference": 0.535, "mean_absolute_difference_as_percent_of_the_mean_size": 41.6, "mean_absolute_difference_in_changes_between_members_as_percent_of_their_mean_size": 528.6}}}, {"quantity": "the saddle's energy from the gas, in eV", "methods_and_checks": ["Plane-wave PAW DFT on slabs in the DFT code, with no zero-point terms. A learned potential proposed the structures, r²SCAN+rVV10 converged them, and any other method is a single point on those. This sort of step missed our check against measurements. Against 3 measured activation energies of hydrides' and HCl's sticking on Si(001) and Ge(001), with zero-point terms added and the lowest of our mechanisms for each, r²SCAN+rVV10 was off by 0.33 eV on average (98% of their mean size), and too low in each. On the same structures the error was 0.26 eV (77%) in HSE06-D3(BJ), 0.21 eV (62%) in rev-vdW-DF2, 0.19 eV (57%) in RPBE. An apparent activation energy of sticking is only a rough measure of the saddle's energy from the gas. RPBE has no dispersion term, so can put a state that dispersion binds, as it does a large adsorbed molecule, far too high. The methods' agreement is therefore also counted without it."], "members": [{"member": "AlAs", "note": "Its own record lists a doubt. In its lowest product a fragment is also bonded to a further atom of the surface, and other members may have missed such a form. ", "r²SCAN+rVV10": 0.43, "HSE06-D3(BJ)": 0.27, "rev-vdW-DF2": 0.47, "RPBE": 1.6}, {"member": "GaAs", "r²SCAN+rVV10": 0.5, "HSE06-D3(BJ)": 0.35, "rev-vdW-DF2": 0.63, "RPBE": 2.04}], "agreement": {"margin": 0.03, "all methods but RPBE": {"on_each_member's_sign": {"agree": 2, "disagree": 0}, "on_each_pair's_order": {"agree": 1, "disagree": 0}}, "all methods": {"on_each_member's_sign": {"agree": 2, "disagree": 0}, "on_each_pair's_order": {"agree": 1, "disagree": 0}}, "HSE06-D3(BJ) against r²SCAN+rVV10": {"on_each_member's_sign": {"agree": 2, "disagree": 0}, "on_each_pair's_order": {"agree": 1, "disagree": 0}, "mean_difference": -0.155, "mean_absolute_difference_as_percent_of_the_mean_size": 33.3, "mean_absolute_difference_in_changes_between_members_as_percent_of_their_mean_size": 14.3}, "rev-vdW-DF2 against r²SCAN+rVV10": {"on_each_member's_sign": {"agree": 2, "disagree": 0}, "on_each_pair's_order": {"agree": 1, "disagree": 0}, "mean_difference": 0.085, "mean_absolute_difference_as_percent_of_the_mean_size": 18.3, "mean_absolute_difference_in_changes_between_members_as_percent_of_their_mean_size": 128.6}, "RPBE against r²SCAN+rVV10": {"on_each_member's_sign": {"agree": 2, "disagree": 0}, "on_each_pair's_order": {"agree": 1, "disagree": 0}, "mean_difference": 1.35, "mean_absolute_difference_as_percent_of_the_mean_size": 291.4, "mean_absolute_difference_in_changes_between_members_as_percent_of_their_mean_size": 528.6}}}, {"quantity": "the adsorption energy, in eV", "methods_and_checks": ["Plane-wave PAW DFT on slabs in the DFT code, with no zero-point terms. A learned potential proposed the structures, r²SCAN+rVV10 converged them, and any other method is a single point on those. This sort of step missed our check against measurements. Against 3 measured activation energies of hydrides' and HCl's sticking on Si(001) and Ge(001), with zero-point terms added and the lowest of our mechanisms for each, r²SCAN+rVV10 was off by 0.33 eV on average (98% of their mean size), and too low in each. On the same structures the error was 0.26 eV (77%) in HSE06-D3(BJ), 0.21 eV (62%) in rev-vdW-DF2, 0.19 eV (57%) in RPBE. An apparent activation energy of sticking is only a rough measure of the saddle's energy from the gas. RPBE has no dispersion term, so can put a state that dispersion binds, as it does a large adsorbed molecule, far too high. The methods' agreement is therefore also counted without it."], "members": [{"member": "AlAs", "note": "Its own record lists a doubt. In its lowest product a fragment is also bonded to a further atom of the surface, and other members may have missed such a form. ", "r²SCAN+rVV10": -0.82, "HSE06-D3(BJ)": -1.02, "rev-vdW-DF2": -0.74, "RPBE": 0.38}, {"member": "GaAs", "r²SCAN+rVV10": -0.82, "HSE06-D3(BJ)": -1.02, "rev-vdW-DF2": -0.72, "RPBE": 0.4}], "agreement": {"margin": 0.03, "all methods but RPBE": {"on_each_member's_sign": {"agree": 2, "disagree": 0}, "on_each_pair's_order": {"agree": 0, "disagree": 0, "too_close_to_tell": 1}}, "all methods": {"on_each_member's_sign": {"agree": 0, "disagree": 2}, "on_each_pair's_order": {"agree": 0, "disagree": 0, "too_close_to_tell": 1}}, "HSE06-D3(BJ) against r²SCAN+rVV10": {"on_each_member's_sign": {"agree": 2, "disagree": 0}, "on_each_pair's_order": {"agree": 0, "disagree": 0, "too_close_to_tell": 1}, "mean_difference": -0.2, "mean_absolute_difference_as_percent_of_the_mean_size": 24.4, "mean_absolute_difference_in_changes_between_members_as_percent_of_their_mean_size": null}, "rev-vdW-DF2 against r²SCAN+rVV10": {"on_each_member's_sign": {"agree": 2, "disagree": 0}, "on_each_pair's_order": {"agree": 0, "disagree": 0, "too_close_to_tell": 1}, "mean_difference": 0.09, "mean_absolute_difference_as_percent_of_the_mean_size": 11.0, "mean_absolute_difference_in_changes_between_members_as_percent_of_their_mean_size": null}, "RPBE against r²SCAN+rVV10": {"on_each_member's_sign": {"agree": 0, "disagree": 2}, "on_each_pair's_order": {"agree": 0, "disagree": 0, "too_close_to_tell": 1}, "mean_difference": 1.21, "mean_absolute_difference_as_percent_of_the_mean_size": 147.6, "mean_absolute_difference_in_changes_between_members_as_percent_of_their_mean_size": null}}}, {"quantity": "the reaction energy, in eV", "methods_and_checks": ["Plane-wave PAW DFT on slabs in the DFT code, with no zero-point terms. A learned potential proposed the structures, r²SCAN+rVV10 converged them, and any other method is a single point on those. This sort of step missed our check against measurements. Against 3 measured activation energies of hydrides' and HCl's sticking on Si(001) and Ge(001), with zero-point terms added and the lowest of our mechanisms for each, r²SCAN+rVV10 was off by 0.33 eV on average (98% of their mean size), and too low in each. On the same structures the error was 0.26 eV (77%) in HSE06-D3(BJ), 0.21 eV (62%) in rev-vdW-DF2, 0.19 eV (57%) in RPBE. An apparent activation energy of sticking is only a rough measure of the saddle's energy from the gas. RPBE has no dispersion term, so can put a state that dispersion binds, as it does a large adsorbed molecule, far too high. The methods' agreement is therefore also counted without it."], "members": [{"member": "AlAs", "note": "Its own record lists a doubt. In its lowest product a fragment is also bonded to a further atom of the surface, and other members may have missed such a form. ", "r²SCAN+rVV10": -1.67, "HSE06-D3(BJ)": -1.97, "rev-vdW-DF2": -1.42, "RPBE": 0.07}, {"member": "GaAs", "r²SCAN+rVV10": -1.56, "HSE06-D3(BJ)": -1.85, "rev-vdW-DF2": -1.24, "RPBE": 0.13}], "agreement": {"margin": 0.03, "all methods but RPBE": {"on_each_member's_sign": {"agree": 2, "disagree": 0}, "on_each_pair's_order": {"agree": 1, "disagree": 0}}, "all methods": {"on_each_member's_sign": {"agree": 0, "disagree": 2}, "on_each_pair's_order": {"agree": 1, "disagree": 0}}, "HSE06-D3(BJ) against r²SCAN+rVV10": {"on_each_member's_sign": {"agree": 2, "disagree": 0}, "on_each_pair's_order": {"agree": 1, "disagree": 0}, "mean_difference": -0.295, "mean_absolute_difference_as_percent_of_the_mean_size": 18.3, "mean_absolute_difference_in_changes_between_members_as_percent_of_their_mean_size": 9.1}, "rev-vdW-DF2 against r²SCAN+rVV10": {"on_each_member's_sign": {"agree": 2, "disagree": 0}, "on_each_pair's_order": {"agree": 1, "disagree": 0}, "mean_difference": 0.285, "mean_absolute_difference_as_percent_of_the_mean_size": 17.6, "mean_absolute_difference_in_changes_between_members_as_percent_of_their_mean_size": 63.6}, "RPBE against r²SCAN+rVV10": {"on_each_member's_sign": {"agree": 0, "disagree": 2}, "on_each_pair's_order": {"agree": 1, "disagree": 0}, "mean_difference": 1.71, "mean_absolute_difference_as_percent_of_the_mean_size": 106.2, "mean_absolute_difference_in_changes_between_members_as_percent_of_their_mean_size": 45.5}}}]}